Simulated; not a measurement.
{"formula": "LuIn2Sn", "space_group": "P4/mmm", "property": "Bader charges", "method": {"name": "r²SCAN, with Bader's analysis of the density", "program": "our DFT code", "known_error": "In our tests on over 100 crystals, our DFT code's and VASP's mean charges of an element differed by 0.01 e in the median, and by about 0.3 e at most, in perchlorates, where our DFT code's match a calculation with all the electrons."}, "notes": ["A Bader charge is not an oxidation state: in a salt it's usually smaller, and in an alloy it also counts how the atoms share the space.", "Our own script averages the atoms' charges, and gives any maximum of the density on a bond between two like atoms of a non-metal or metalloid to those atoms.", "Electrons between the atoms, as in an electride, count as an atom's unless the density has a maximum there.", "The values leave out spin–orbit coupling.", "The remaining notes are on the crystal's structure and ground state.", "r²SCAN puts grey tin, the reference for Sn, about 0.1 eV per atom too far below white tin, the metal (against the real difference in Mehl et al., arXiv:2010.07168). So a metal's formation energy can be about 0.1 eV too high for each Sn atom, as our fit to measured intermetallics also finds, with a wide scatter. That changes its energy above the hull only where elemental Sn is a competing phase."], "values": {"mean_charges_e": {"Lu": 1.46, "In": -0.36, "Sn": -0.74}, "mean_basin_volumes_Å3": {"Lu": 16.9, "In": 25.6, "Sn": 29.0}}, "structure": {"cell": {"a": 4.491, "c": 4.807}, "sites": [["Lu", "1a", 0, 0, 0], ["In", "2e", 0, 0.5, 0.5], ["Sn", "1c", 0.5, 0.5, 0]], "relaxed_in": "r²SCAN", "starting_structure": "a calculated one, made by putting other elements into a structure from the Materials Project or the Crystallography Open Database and relaxing it with the learned potential PET-OMat"}, "ground_state": {"method": "r²SCAN", "program": "our DFT code", "energy_above_hull_meV_per_atom": 26, "magnetic_order": "none"}, "run_times": {"this_property": ["Our DFT code, r²SCAN single point with Bader charges (4 atoms, 2,178 k-points): 44 s on 4 vCPUs (Intel Xeon)."]}}